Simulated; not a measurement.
{"formula": "TiNbCrMn", "space_group": "F-43m", "property": "relaxed structure and formation energy", "method": {"name": "r²SCAN", "program": "dft", "known_error": "On magnetic metals in our tests, it missed measured formation enthalpies by 0.08 eV per atom and volumes by 2% on average. Its competing phases and elements may have used any of our builds. Put on one zero, their energies agreed within 0.13 meV per atom in nine of ten, but about one magnetic run in fifty ended in another state."}, "notes": ["A learned potential took the relaxation's first steps, and DFT finished it. No distortion of lower symmetry was looked for, except any that an order of spins or orbitals brings, so the crystal may be unstable against one.", "The hull is built from a list of measured and predicted phases of these elements, in the same method. Most of those were relaxed by a learned potential and then loosely by DFT, which in a few left the potential's cell as it was.", "In our tests the cohesive energies of 22 transition metals missed by 0.4 eV per atom on average, and a compound carries its elements' errors in proportion.", "The states at the Fermi level are averaged over about 0.1 eV.", "Our list of phases has no other structure of this formula, so none was compared.", "r²SCAN puts the magnetic metals Cr, Fe and Co too low in energy beside many of their compounds, so one that has been made can seem unstable, most of all where that element is among its competing phases. In our tests, the formation energies of CoSb, Co₂P, Zr₂Co, HfCo₂, FeGe, FeSi and Cr₃Si lay about 0.1 to 0.2 eV per atom above measured ones, but those of Pt's alloys with Cr or Fe (CrPt₃, FePt, FePt₃ and Fe₃Pt) lay about as far below.", "r²SCAN can give a metal moments that are too large, or that the real one lacks, and can choose the wrong order."], "values": {"formation_energy_eV_per_atom": 0.038, "energy_above_hull_meV_per_atom": 100, "cohesive_energy_eV_per_atom": 4.42, "band_gap_eV": 0.0, "states_at_fermi_level_per_eV_per_atom": 0.94, "unenhanced_sommerfeld_coefficient_mJ_per_K2_per_mol_of_atoms": 2.21, "density_g_per_cm3": 7.19, "volume_Å3_per_atom": 14.31, "magnetic_order": "ferrimagnetic", "kind_of_order_is_decided_in_this_method": true, "net_moment_μB_per_formula_unit": 1.67, "dimensions_of_bonding": 3, "is_polar": false, "nearest_neighbours_Å": {"Nb–Cr": 2.65, "Nb–Mn": 2.65, "Ti–Cr": 2.65}, "neighbours": {"Ti": "4 Cr at 2.65 Å, 4 Mn at 2.65 Å and 6 Nb at 3.06 Å", "Nb": "4 Cr at 2.65 Å, 4 Mn at 2.65 Å and 6 Ti at 3.06 Å", "Cr": "4 Ti at 2.65 Å, 4 Nb at 2.65 Å and 6 Mn at 3.06 Å", "Mn": "4 Nb at 2.65 Å, 4 Ti at 2.65 Å and 6 Cr at 3.06 Å"}, "lowest_mixture_of_other_formulas": [{"formula": "TiMn", "space_group": "Pm-3m", "share_of_atoms": 0.5, "formation_energy_eV_per_atom": -0.124, "structure_is_by_analogy": true}, {"formula": "Cr", "share_of_atoms": 0.25}, {"formula": "Nb", "share_of_atoms": 0.25}], "energy_above_that_mixture_meV_per_atom": 100}, "structure": {"cell": {"a": 6.118}, "sites": [["Ti", "4a", 0, 0, 0], ["Nb", "4b", 0.5, 0.5, 0.5], ["Cr", "4c", 0.25, 0.25, 0.25], ["Mn", "4d", 0.75, 0.75, 0.75]], "relaxed_in": "r²SCAN", "before_relaxation": {"source": "a calculated one from the Alexandria database", "space_group": "F-43m", "cell": {"a": 6.091}, "sites": [["Ti", "4a", 0, 0, 0], ["Nb", "4b", 0.5, 0.5, 0.5], ["Cr", "4c", 0.25, 0.25, 0.25], ["Mn", "4d", 0.75, 0.75, 0.75]]}}, "notes_on_the_results": {"notes": ["The formation energy is relative to ω-Ti (lower in r²SCAN than its usual form), bcc Nb, antiferromagnetic bcc Cr and antiferromagnetic δ-Mn (lower in r²SCAN than its usual form)."]}, "run_times": {"relaxation_and_ground_state": ["The learned potential PET-OMat, first guess at the structure, which DFT may not use (4 atoms): 12 s on 4 vCPUs (AMD EPYC).", "r²SCAN single point, 3 runs (4 atoms, spin-polarised): from 13 s (8×8×8 k-mesh, light settings) to 28 s (6×6×6 k-mesh) on 4 vCPUs, summing to 59 s.", "r²SCAN relaxation, 2 runs (4 atoms, spin-polarised): 16 s (9×9×9 k-mesh, 5 steps) and 54 s (8×8×8 k-mesh, 7 steps) on 4 vCPUs (Intel Xeon).", "r²SCAN relaxation, 5 runs (spin-polarised): from 8 s (4 atoms, 15×15×15 k-mesh, 5 steps) to 49 s (16 atoms, 243 k-points, 5 steps) on 16 vCPUs, summing to 2.3 min.", "r²SCAN single point, 15 runs: from 6 s (4 atoms, 8×8×8 k-mesh, light settings) to 2.2 min (16 atoms, 128 k-points, spin-polarised, light settings) on 4 vCPUs, summing to 12 min.", "r²SCAN single point (16 atoms, 384 k-points, spin-polarised): 32 s on 16 vCPUs (AMD EPYC).", "r²SCAN single point with band energies (4 atoms, 15×15×15 k-mesh, bands at 132 k-points, spin-polarised): 35 s on 4 vCPUs (Intel Xeon).", "Together these used 1.7 vCPU-hours."]}}